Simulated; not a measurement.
{"material": "Gd₃Si₅ on AlAs(001)", "family": "semiconductors under one contact", "design": {"semiconductor": "AlAs", "face": "(001)", "contact": "Gd3Si5"}, "name": "Gd₃Si₅ on AlAs(001)", "semiconductor": "AlAs", "semiconductor_face": "(001)", "contact": "Gd3Si5", "contact_structure": "AlB₂ type with ordered vacancies", "contact_space_group": "P-62m", "spin": "none, so any magnetic order is left out", "terminating_element": null, "segregated_element": null, "method": "Periodic cells of alternating semiconductor and contact, each with two interfaces and its own orientation of the contact, which takes the strain. The learned potential PET-MAD chose each cell's endings and arrangement. Our DFT code then relaxed all but the semiconductor's middle in r²SCAN (PAW, 480 eV). A barrier joins r²SCAN's Fermi level to the bulk's HSE06 band edges through the electrostatic potential in that middle, with spin–orbit coupling in the valence edge. It and the interface energy are means of the cell's two interfaces. The interface energy is against the bulk semiconductor and the strained contact, whose strain energy is the learned potential's, at the chemical potentials given, which are in the middle of any range that is left free, and against the pure element for any added atoms. That with no reservoir has each cell at the potentials that favour it least, of those that the two crystals allow. A relaxation has settled once its forces are under 0.12 eV/Å and the next step promises under 0.03 eV, or once they are under 0.35 eV/Å and two steps have gained under 0.03 eV.", "check_against_measurements": {"summary": "The calculated electron barriers were compared with 84 published values, for cleanly laid metals and a few silicides on 16 semiconductors, and their difference between two semiconductors under one contact was 0.42 eV off (root mean square), or 0.38 eV without two partly finished cases. Diamond, SiC, GaN and ZnO were then set aside, as their barriers had been 0.6 to 1.2 eV off in separate checks of changing the contact, and on the other eleven it was 0.30 eV off, against 0.58 eV for predicting none, with barriers that were 0.16 eV too low on average, and nearly 0.4 eV on ZnS, ZnTe and CdTe. The difference between two contacts on one III–V crystal was worse than predicting none, and so was that between two nitrides or other such compounds on Si or Ge. On Ge, counting a later comparison, six of the seven contacts that were calculated under 0.35 eV measure 0.49 to 0.60. The ordered alloys, InAs, GaSb, AlSb, AlP, BP, BAs, BeTe, CdSe, the polar faces of CdS, compound contacts on any of these but Si and Ge, hole barriers, interface energies and the effect of changing the face are unchecked.", "properties": {"electron barrier": {"bar": "missed, with an error in a change of 0.42 eV, against a bar of 0.40 and 1.50 for predicting no change, once two partly finished cases are counted", "least_change_taken_as_resolved": "0.45 eV"}}, "failed": {"a barrier's change between two contacts on one III–V crystal": "an error in a change of 0.22 eV, against a bar of 0.40 and 0.17 for predicting no change", "a barrier's change between two nitrides or other such compounds on Si or Ge": "an error in a change of 0.36 eV, against a bar of 0.40 and 0.26 for predicting no change"}}, "known_limit": "Where our DFT code holds a lanthanide's 4f shell in the core, it uses pslibrary's PAW files with an added f projector. That projector was set by agreement with VASP, so a repeat in VASP isn't wholly independent.", "notes": ["arsenic's chemical potential is against its layers as r²SCAN relaxed them, which lie much further apart than in grey arsenic", "the 4f electrons of Gd are held in the core, as for a trivalent atom", "every interface is clean and at 0 K; the search lets the outer 3 to 4 Å of each crystal mix, which for a reactive metal can take up most or all of the contact, as that may be only 11 Å thick", "the search is short and can miss the lowest arrangement, and the barriers have no image lowering or band bending", "the k-mesh is shifted to leave out the zone's centre, so states at a band's very edge aren't sampled; a negative barrier means that the Fermi level lies in the band, and its size is rough", "VASP supplied the band edges' small steps from the k-mesh to the true extrema, and the spin–orbit shift", "the learned potential was given Y in place of Gd"], "caution": "Some of these results are doubtful; see the notes after them.", "electron_barrier_eV": 0.32, "hole_barrier_eV": 1.67, "hse06_band_gap_eV": 1.99, "interface_energy_J_per_m2": -0.13, "interface_energy_with_no_reservoir_J_per_m2": 0.72, "values_are": "means over the cells", "cells_without_a_result": 0, "barrier_standard_error_eV": 0.16, "barrier_standard_error_is": "from the difference between a cell's two interfaces", "chemical_potentials_against_the_elements_eV": {"Al": -0.63, "As": -0.63, "Gd": -0.98, "Si": -0.59}, "cells": [{"contact_face": "(11-20)", "contact_strains_percent": [3.8, -4.0], "area_angstrom2": 96.7, "formula": "Al48As54Gd30Si39", "electron_barrier_eV": 0.31, "hole_barrier_eV": 1.69, "interface_energy_J_per_m2": -0.14, "rough_electron_barriers_at_the_semiconductors_upper_and_lower_faces_from_the_field_in_its_middle_eV": [0.51, 0.1], "k_mesh": [4, 2, 1], "largest_force_eV_per_angstrom": 0.06, "relaxation_settled": true, "thickest_mixed_layer_angstrom": 0.0, "contact_atoms": 69, "contact_atoms_over_3.6_angstrom_from_the_semiconductors": 50, "structure_from_the_learned_potential": {"lattice_angstrom": [[0.0, 8.028, 0.0], [-12.041, 0.0, 0.0], [3.995, 4.002, 39.029]], "species": ["Si", "Si", "Si", "Si", "Si", "Si", "Si", "Si", "Si", "Gd", "Gd", "Gd", "Gd", "Gd", "Gd", "As", "As", "As", "As", "As", "As", "Al", "Al", "Al", "Al", "Al", "Al", "As", "As", "As", "As", "As", "As", "Al", "Al", "Al", "Al", "Al", "Al", "As", "As", "As", "As", "As", "As", "Al", "Al", "Al", "Al", "Al", "Al", "As", "As", "As", "As", "As", "As", "Al", "Al", "Al", "Al", "Al", "Al", "As", "As", "As", "As", "As", "As", "Al", "Al", "Al", "Al", "Al", "Al", "As", "As", "As", "As", "As", "As", "Al", "Al", "Al", "Al", "Al", "Al", "As", "As", "As", "As", "As", "As", "Al", "Al", "Al", "Al", "Al", "Al", "As", "As", "As", "As", "As", "As", "Al", "Al", "Al", "Al", "Al", "Al", "As", "As", "As", "As", "As", "As", "Gd", "Gd", "Gd", "Gd", "Gd", "Gd", "Si", "Si", "Si", "Si", "Si", "Si", "Si", "Si", "Si", "Si", "Gd", "Gd", "Gd", "Gd", "Gd", "Gd", "Si", "Si", "Si", "Si", "Si", "Si", "Si", "Si", "Si", "Si", "Gd", "Gd", "Gd", "Gd", "Gd", "Gd", "Si", "Si", "Si", "Si", "Si", "Si", "Si", "Si", "Si", "Si", "Gd", "Gd", "Gd", "Gd", "Gd", "Gd"], "cartesian_positions_angstrom": [[-1.961, 2.018, -16.555], [-2.009, 6.032, -14.956], [-6.06, 6.032, -14.854], [-6.111, 2.017, -14.812], [-10.071, 2.017, -14.82], [-9.809, 6.029, -14.793], [-0.482, 2.017, -14.254], [-3.789, 2.017, -13.997], [-12.006, 6.028, -13.87], [-1.973, 8.016, -12.748], [-1.975, 4.044, -12.748], [-5.981, 8.031, -12.711], [-5.98, 4.029, -12.711], [-10.102, 0.035, -12.693], [-10.102, 3.998, -12.694], [-8.023, 2.015, -11.596], [-8.032, 6.029, -11.608], [-4.03, 6.026, -11.563], [-12.015, 2.013, -11.438], [-4.04, 2.014, -11.418], [-12.036, 6.03, -11.341], [-6.045, 6.022, -9.984], [-9.951, 2.007, -9.935], [-6.134, 2.007, -9.938], [-9.889, 6.022, -9.93], [-1.972, 2.006, -9.928], [-2.137, 6.019, -9.921], [-6.03, 4.024, -8.555], [-6.031, 8.019, -8.554], [-10.016, 4.016, -8.539], [-10.016, 8.026, -8.538], [-2.017, 8.027, -8.537], [-2.017, 4.012, -8.537], [-12.036, 4.02, -7.104], [-12.036, 8.022, -7.104], [-4.03, 4.01, -7.097], [-4.03, 0.005, -7.097], [-8.019, 4.018, -7.085], [-8.019, 8.026, -7.084], [-8.026, 6.021, -5.688], [-8.024, 2.008, -5.692], [-4.018, 6.02, -5.703], [-4.019, 2.007, -5.696], [0.002, 6.02, -5.699], [0.001, 2.007, -5.708], [-6.021, 2.007, -4.257], [-6.021, 6.021, -4.257], [-2.007, 2.007, -4.257], [-2.007, 6.021, -4.257], [-10.034, 2.007, -4.257], [-10.034, 6.021, -4.257], [-6.021, 4.014, -2.838], [-6.021, 0.0, -2.838], [-2.007, 4.014, -2.838], [-2.007, 0.0, -2.838], [-10.034, 4.014, -2.838], [-10.034, 0.0, -2.838], [-4.014, 0.0, -1.419], [-4.014, 4.014, -1.419], [0.0, 0.0, -1.419], [0.0, 4.014, -1.419], [-8.028, 0.0, -1.419], [-8.028, 4.014, -1.419], [-4.014, 2.007, 0.0], [-4.014, 6.021, 0.0], [0.0, 2.007, 0.0], [0.0, 6.021, 0.0], [-8.028, 2.007, 0.0], [-8.028, 6.021, 0.0], [-2.007, 6.021, 1.419], [-2.007, 2.007, 1.419], [-10.034, 6.021, 1.419], [-10.034, 2.007, 1.419], [-6.021, 6.021, 1.419], [-6.021, 2.007, 1.419], [-2.007, 0.0, 2.838], [-2.007, 4.014, 2.838], [-10.034, 0.0, 2.838], [-10.034, 4.014, 2.838], [-6.021, 0.0, 2.838], [-6.021, 4.014, 2.838], [0.0, 4.014, 4.257], [0.0, 0.0, 4.257], [-8.028, 4.014, 4.257], [-8.028, 0.0, 4.257], [-4.014, 4.014, 4.257], [-4.014, 0.0, 4.257], [0.009, 6.02, 5.692], [0.022, 2.006, 5.699], [-8.049, 6.02, 5.699], [-8.036, 2.006, 5.692], [-4.001, 6.02, 5.695], [-4.026, 2.006, 5.695], [-2.003, 2.007, 7.068], [-6.025, 6.022, 7.068], [-6.039, 2.008, 7.097], [-1.988, 6.02, 7.096], [-10.018, 2.006, 7.121], [-10.05, 6.02, 7.122], [-1.979, 0.014, 8.528], [-6.045, 4.029, 8.529], [-6.045, 8.014, 8.53], [-1.978, 4.0, 8.528], [-10.032, 4.012, 8.576], [-10.031, 8.027, 8.577], [-4.011, 4.019, 9.87], [-4.011, 0.01, 9.87], [-0.003, 0.109, 9.975], [-0.002, 3.913, 9.976], [-8.02, 4.124, 9.977], [-8.02, 7.923, 9.978], [-0.012, 6.024, 11.39], [-8.013, 2.009, 11.396], [-4.022, 2.015, 11.389], [-4.003, 6.028, 11.396], [-0.007, 2.008, 11.663], [-8.023, 6.022, 11.664], [-10.042, 4.017, 12.822], [-10.041, 8.02, 12.825], [-2.031, -0.018, 12.861], [-5.999, 3.992, 12.859], [-2.03, 4.026, 12.865], [-5.999, 8.044, 12.858], [-12.038, 6.018, 13.976], [-8.061, 2.003, 13.971], [-4.037, 6.015, 13.983], [-3.993, 2.0, 13.99], [-10.271, 2.007, 14.959], [-9.838, 6.019, 14.968], [-1.859, 2.005, 15.044], [-6.163, 6.021, 15.043], [-2.019, 6.018, 15.207], [-6.025, 2.005, 15.178], [-4.018, 4.007, 16.175], [-4.018, 8.028, 16.175], [-0.02, 4.024, 16.219], [-0.02, 8.013, 16.22], [-8.019, 4.003, 16.212], [-8.018, 8.033, 16.213], [-10.07, 6.018, 17.322], [-10.014, 2.003, 17.31], [-2.448, 6.017, 17.61], [-2.222, 2.004, 17.429], [-5.804, 6.015, 17.428], [-5.65, 2.002, 17.566], [-7.984, 6.018, 18.44], [-7.912, 2.004, 18.422], [-12.185, 6.019, 18.421], [-12.094, 2.005, 18.454], [-10.044, 4.023, 19.59], [-10.044, 8.011, 19.591], [-6.064, 4.026, 19.618], [-6.064, 8.009, 19.618], [-1.963, 3.99, 19.632], [-1.962, 8.046, 19.631], [-4.002, 6.018, 20.442], [-4.021, 2.003, 20.41], [-8.134, 6.015, 20.797], [-8.165, 2.003, 20.76], [-11.94, 6.014, 20.782], [-11.904, 2.001, 20.806], [-2.033, 6.021, 21.853], [-2.063, 2.006, 21.847], [-5.971, 6.019, 21.853], [-5.964, 2.005, 21.825], [-4.015, 4.009, 22.908], [-4.014, 8.028, 22.909], [-0.053, 3.973, 22.98], [-0.054, 8.063, 22.98], [-7.959, 3.933, 22.951], [-7.958, 8.102, 22.948]]}, "structure_relaxed_in_r2scan": {"lattice_angstrom": [[0.0, 8.028, 0.0], [-12.041, 0.0, 0.0], [4.027, 4.009, 39.101]], "species": ["Si", "Si", "Si", "Si", "Si", "Si", "Si", "Si", "Si", "Gd", "Gd", "Gd", "Gd", "Gd", "Gd", "As", "As", "As", "As", "As", "As", "Al", "Al", "Al", "Al", "Al", "Al", "As", "As", "As", "As", "As", "As", "Al", "Al", "Al", "Al", "Al", "Al", "As", "As", "As", "As", "As", "As", "Al", "Al", "Al", "Al", "Al", "Al", "As", "As", "As", "As", "As", "As", "Al", "Al", "Al", "Al", "Al", "Al", "As", "As", "As", "As", "As", "As", "Al", "Al", "Al", "Al", "Al", "Al", "As", "As", "As", "As", "As", "As", "Al", "Al", "Al", "Al", "Al", "Al", "As", "As", "As", "As", "As", "As", "Al", "Al", "Al", "Al", "Al", "Al", "As", "As", "As", "As", "As", "As", "Al", "Al", "Al", "Al", "Al", "Al", "As", "As", "As", "As", "As", "As", "Gd", "Gd", "Gd", "Gd", "Gd", "Gd", "Si", "Si", "Si", "Si", "Si", "Si", "Si", "Si", "Si", "Si", "Gd", "Gd", "Gd", "Gd", "Gd", "Gd", "Si", "Si", "Si", "Si", "Si", "Si", "Si", "Si", "Si", "Si", "Gd", "Gd", "Gd", "Gd", "Gd", "Gd", "Si", "Si", "Si", "Si", "Si", "Si", "Si", "Si", "Si", "Si", "Gd", "Gd", "Gd", "Gd", "Gd", "Gd"], "cartesian_positions_angstrom": [[-1.978, 2.009, -16.745], [-2.049, 6.022, -14.912], [-6.046, 6.023, -14.819], [-6.13, 2.009, -14.79], [-10.146, 2.009, -14.805], [-9.827, 6.023, -14.774], [-0.668, 2.009, -14.314], [-3.819, 2.008, -13.983], [-12.032, 6.022, -13.866], [-1.988, 8.003, -12.721], [-1.989, 4.042, -12.721], [-5.964, 8.036, -12.686], [-5.964, 4.009, -12.686], [-10.103, 0.018, -12.682], [-10.103, 3.999, -12.682], [-8.02, 2.008, -11.55], [-8.014, 6.022, -11.56], [-4.049, 6.022, -11.505], [-12.012, 2.008, -11.466], [-4.049, 2.009, -11.399], [-12.013, 6.022, -11.35], [-6.048, 6.022, -9.962], [-9.959, 2.008, -9.939], [-6.138, 2.008, -9.927], [-9.88, 6.022, -9.937], [-1.965, 2.008, -9.962], [-2.126, 6.022, -9.944], [-6.032, 4.021, -8.526], [-6.032, 8.022, -8.525], [-10.015, 4.016, -8.525], [-10.015, 8.026, -8.525], [-2.008, 8.031, -8.539], [-2.008, 4.011, -8.539], [-12.036, 4.02, -7.116], [-12.036, 8.022, -7.116], [-4.019, 4.006, -7.11], [-4.019, 0.008, -7.11], [-8.022, 4.016, -7.087], [-8.022, 8.025, -7.087], [-8.027, 6.021, -5.671], [-8.026, 2.007, -5.676], [-4.013, 6.021, -5.693], [-4.015, 2.007, -5.683], [0.001, 6.021, -5.688], [0.001, 2.007, -5.696], [-6.021, 2.007, -4.257], [-6.021, 6.021, -4.257], [-2.007, 2.007, -4.257], [-2.007, 6.021, -4.257], [-10.034, 2.007, -4.257], [-10.034, 6.021, -4.257], [-6.021, 4.014, -2.838], [-6.021, 0.0, -2.838], [-2.007, 4.014, -2.838], [-2.007, 0.0, -2.838], [-10.034, 4.014, -2.838], [-10.034, 0.0, -2.838], [-4.014, 0.0, -1.419], [-4.014, 4.014, -1.419], [0.0, 0.0, -1.419], [0.0, 4.014, -1.419], [-8.028, 0.0, -1.419], [-8.028, 4.014, -1.419], [-4.014, 2.007, 0.0], [-4.014, 6.021, 0.0], [0.0, 2.007, 0.0], [0.0, 6.021, 0.0], [-8.028, 2.007, 0.0], [-8.028, 6.021, 0.0], [-2.007, 6.021, 1.419], [-2.007, 2.007, 1.419], [-10.034, 6.021, 1.419], [-10.034, 2.007, 1.419], [-6.021, 6.021, 1.419], [-6.021, 2.007, 1.419], [-2.007, 0.0, 2.838], [-2.007, 4.014, 2.838], [-10.034, 0.0, 2.838], [-10.034, 4.014, 2.838], [-6.021, 0.0, 2.838], [-6.021, 4.014, 2.838], [0.0, 4.014, 4.257], [0.0, 0.0, 4.257], [-8.028, 4.014, 4.257], [-8.028, 0.0, 4.257], [-4.014, 4.014, 4.257], [-4.014, 0.0, 4.257], [-0.004, 6.021, 5.668], [0.018, 2.007, 5.674], [-8.048, 6.021, 5.673], [-8.024, 2.007, 5.665], [-3.999, 6.021, 5.679], [-4.031, 2.007, 5.678], [-2.006, 2.007, 7.066], [-6.026, 6.021, 7.065], [-6.042, 2.007, 7.11], [-1.989, 6.021, 7.111], [-10.01, 2.007, 7.101], [-10.059, 6.02, 7.104], [-1.981, 0.022, 8.498], [-6.054, 4.036, 8.498], [-6.054, 8.006, 8.498], [-1.981, 3.992, 8.498], [-10.035, 4.012, 8.519], [-10.035, 8.029, 8.519], [-4.018, 4.013, 9.846], [-4.018, 0.002, 9.846], [0.006, 0.085, 9.942], [0.006, 3.928, 9.942], [-8.039, 4.103, 9.946], [-8.039, 7.938, 9.946], [0.001, 6.02, 11.31], [-8.03, 2.007, 11.328], [-4.042, 2.008, 11.343], [-3.995, 6.022, 11.342], [-0.012, 2.006, 11.574], [-8.023, 6.02, 11.577], [-10.045, 4.017, 12.854], [-10.045, 8.02, 12.854], [-2.044, -0.019, 12.856], [-5.987, 3.995, 12.848], [-2.044, 4.029, 12.856], [-5.986, 8.042, 12.848], [-12.062, 6.018, 13.894], [-8.034, 2.005, 13.898], [-4.034, 6.018, 14.025], [-3.99, 2.004, 14.037], [-10.207, 2.004, 15.008], [-9.906, 6.018, 15.013], [-1.87, 2.004, 15.079], [-6.161, 6.018, 15.065], [-2.006, 6.018, 15.173], [-6.029, 2.004, 15.165], [-4.016, 4.013, 16.185], [-4.016, 8.023, 16.185], [-0.021, 4.041, 16.259], [-0.021, 7.995, 16.26], [-8.022, 3.987, 16.246], [-8.022, 8.049, 16.246], [-10.044, 6.018, 17.363], [-10.044, 2.004, 17.347], [-2.265, 6.018, 17.558], [-2.203, 2.004, 17.456], [-5.838, 6.018, 17.441], [-5.764, 2.004, 17.542], [-7.98, 6.018, 18.47], [-7.959, 2.004, 18.465], [-12.117, 6.018, 18.483], [-12.098, 2.004, 18.488], [-10.037, 4.034, 19.657], [-10.037, 8.002, 19.657], [-6.064, 4.017, 19.678], [-6.064, 8.018, 19.678], [-1.959, 4.008, 19.697], [-1.959, 8.027, 19.696], [-4.017, 6.018, 20.635], [-4.003, 2.004, 20.58], [-8.066, 6.018, 20.829], [-8.129, 2.004, 20.802], [-11.978, 6.018, 20.84], [-11.948, 2.004, 20.846], [-2.029, 6.018, 21.954], [-2.038, 2.004, 21.967], [-5.986, 6.018, 21.954], [-5.961, 2.004, 21.932], [-4.009, 4.02, 23.008], [-4.01, 8.016, 23.008], [-0.023, 3.997, 23.052], [-0.023, 8.038, 23.052], [-7.972, 3.934, 23.024], [-7.972, 8.102, 23.024]]}}, {"contact_face": "(11-20)", "contact_strains_percent": [3.8, -4.0], "area_angstrom2": 96.7, "formula": "Al48As54Gd30Si39", "electron_barrier_eV": 0.34, "hole_barrier_eV": 1.65, "interface_energy_J_per_m2": -0.12, "rough_electron_barriers_at_the_semiconductors_upper_and_lower_faces_from_the_field_in_its_middle_eV": [0.57, 0.11], "k_mesh": [4, 2, 1], "largest_force_eV_per_angstrom": 0.045, "relaxation_settled": true, "thickest_mixed_layer_angstrom": 0.0, "contact_atoms": 69, "contact_atoms_over_3.6_angstrom_from_the_semiconductors": 51, "structure_from_the_learned_potential": {"lattice_angstrom": [[8.028, 0.0, 0.0], [0.0, 12.041, 0.0], [-3.999, -0.156, 39.12]], "species": ["Si", "Si", "Si", "Si", "Si", "Si", "Si", "Si", "Si", "Gd", "Gd", "Gd", "Gd", "Gd", "Gd", "As", "As", "As", "As", "As", "As", "Al", "Al", "Al", "Al", "Al", "Al", "As", "As", "As", "As", "As", "As", "Al", "Al", "Al", "Al", "Al", "Al", "As", "As", "As", "As", "As", "As", "Al", "Al", "Al", "Al", "Al", "Al", "As", "As", "As", "As", "As", "As", "Al", "Al", "Al", "Al", "Al", "Al", "As", "As", "As", "As", "As", "As", "Al", "Al", "Al", "Al", "Al", "Al", "As", "As", "As", "As", "As", "As", "Al", "Al", "Al", "Al", "Al", "Al", "As", "As", "As", "As", "As", "As", "Al", "Al", "Al", "Al", "Al", "Al", "As", "As", "As", "As", "As", "As", "Al", "Al", "Al", "Al", "Al", "Al", "As", "As", "As", "As", "As", "As", "Gd", "Gd", "Gd", "Gd", "Gd", "Gd", "Si", "Si", "Si", "Si", "Si", "Si", "Si", "Si", "Si", "Si", "Gd", "Gd", "Gd", "Gd", "Gd", "Gd", "Si", "Si", "Si", "Si", "Si", "Si", "Si", "Si", "Si", "Si", "Gd", "Gd", "Gd", "Gd", "Gd", "Gd", "Si", "Si", "Si", "Si", "Si", "Si", "Si", "Si", "Si", "Si", "Gd", "Gd", "Gd", "Gd", "Gd", "Gd"], "cartesian_positions_angstrom": [[4.009, 7.961, -16.595], [8.022, 8.02, -15.012], [8.023, 0.032, -14.896], [4.009, 0.154, -14.825], [4.011, 4.041, -14.874], [8.026, 3.801, -14.85], [4.007, 6.474, -14.296], [8.02, 5.99, -13.894], [4.008, 9.899, -13.948], [1.98, 7.988, -12.779], [6.037, 7.988, -12.778], [1.976, 12.03, -12.733], [6.042, 12.028, -12.733], [5.982, 4.091, -12.724], [2.039, 4.092, -12.724], [4.01, 2.0, -11.597], [8.024, 2.04, -11.601], [8.025, 10.023, -11.585], [4.015, 10.052, -11.428], [4.013, 6.026, -11.438], [8.028, 6.033, -11.349], [6.023, 2.012, -10.007], [2.0, 2.012, -10.007], [1.907, 10.032, -9.949], [6.122, 10.033, -9.948], [2.066, 6.018, -9.863], [5.963, 6.017, -9.863], [1.998, 12.053, -8.573], [6.027, 0.012, -8.571], [6.015, 3.98, -8.531], [2.009, 3.981, -8.532], [6.023, 8.047, -8.52], [2.004, 8.047, -8.52], [4.012, 12.038, -7.125], [8.027, 0.01, -7.108], [8.026, 4.001, -7.095], [4.012, 3.997, -7.085], [4.013, 8.049, -7.081], [8.027, 8.03, -7.074], [4.014, 1.988, -5.698], [4.014, 6.022, -5.704], [4.014, 10.05, -5.694], [8.028, 2.002, -5.693], [8.028, 6.011, -5.697], [8.028, 10.045, -5.697], [6.021, 10.034, -4.257], [6.021, 2.007, -4.257], [6.021, 6.021, -4.257], [2.007, 10.034, -4.257], [2.007, 2.007, -4.257], [2.007, 6.021, -4.257], [6.021, 0.0, -2.838], [6.021, 4.014, -2.838], [6.021, 8.028, -2.838], [2.007, 12.041, -2.838], [2.007, 4.014, -2.838], [2.007, 8.028, -2.838], [0.0, 8.028, -1.419], [0.0, 0.0, -1.419], [0.0, 4.014, -1.419], [4.014, 8.028, -1.419], [4.014, 0.0, -1.419], [4.014, 4.014, -1.419], [0.0, 10.034, 0.0], [0.0, 2.007, 0.0], [0.0, 6.021, 0.0], [4.014, 10.034, 0.0], [4.014, 2.007, 0.0], [4.014, 6.021, 0.0], [2.007, 6.021, 1.419], [2.007, 10.034, 1.419], [2.007, 2.007, 1.419], [6.021, 6.021, 1.419], [6.021, 10.034, 1.419], [6.021, 2.007, 1.419], [2.007, 8.028, 2.838], [2.007, 0.0, 2.838], [2.007, 4.014, 2.838], [6.021, 8.028, 2.838], [6.021, 0.0, 2.838], [6.021, 4.014, 2.838], [4.014, 4.014, 4.257], [4.014, 8.028, 4.257], [4.014, 0.0, 4.257], [8.028, 4.014, 4.257], [8.028, 8.028, 4.257], [8.028, 0.0, 4.257], [4.014, 6.021, 5.686], [4.014, 10.028, 5.702], [4.014, 2.014, 5.698], [8.027, 6.022, 5.685], [8.028, 10.028, 5.702], [8.028, 2.014, 5.698], [6.021, 6.026, 7.08], [2.007, 6.026, 7.08], [6.021, 2.031, 7.1], [2.007, 2.031, 7.1], [2.008, 10.02, 7.108], [6.022, 10.02, 7.108], [2.01, 0.01, 8.515], [6.024, 0.01, 8.515], [2.011, 7.999, 8.558], [6.024, 7.999, 8.558], [6.022, 4.045, 8.55], [2.007, 4.045, 8.55], [0.004, -0.019, 9.896], [4.017, -0.016, 9.896], [0.004, 7.923, 9.968], [4.018, 7.924, 9.969], [0.001, 4.14, 9.958], [4.015, 4.139, 9.956], [8.028, 10.021, 11.388], [4.014, 10.022, 11.388], [-0.003, 2.021, 11.401], [4.012, 2.026, 11.396], [0.002, 6.006, 11.675], [4.016, 6.007, 11.675], [2.013, 8.046, 12.817], [6.027, 8.046, 12.817], [2.011, 3.882, 12.81], [6.023, 3.882, 12.81], [6.024, -0.168, 12.972], [2.017, -0.168, 12.972], [0.013, 1.834, 13.979], [4.026, 1.831, 13.989], [0.012, 9.874, 14.108], [4.026, 9.874, 14.112], [0.008, 7.662, 14.99], [4.022, 7.658, 14.992], [4.019, 3.996, 15.012], [0.005, 3.988, 15.012], [0.008, -0.159, 15.308], [4.021, -0.162, 15.318], [2.015, 1.879, 16.201], [6.03, 1.879, 16.201], [2.01, 5.827, 16.276], [6.032, 5.827, 16.275], [2.016, 9.871, 16.299], [6.031, 9.871, 16.299], [4.022, 7.874, 17.371], [0.008, 7.876, 17.37], [4.022, 0.275, 17.695], [0.009, 0.259, 17.674], [4.023, 3.652, 17.42], [0.01, 3.655, 17.432], [4.024, 9.989, 18.509], [0.01, 9.992, 18.489], [4.024, 5.794, 18.484], [0.01, 5.808, 18.501], [2.006, 7.872, 19.648], [6.04, 7.871, 19.648], [2.009, 11.812, 19.729], [6.036, 11.812, 19.728], [2.019, 3.871, 19.634], [6.027, 3.872, 19.634], [4.022, 1.818, 20.474], [0.009, 1.832, 20.529], [4.023, 5.978, 20.818], [0.009, 5.95, 20.849], [4.025, 9.716, 20.867], [0.011, 9.746, 20.858], [4.023, 3.776, 21.867], [0.009, 3.798, 21.893], [4.022, -0.134, 21.907], [0.008, -0.158, 21.943], [2.024, 1.839, 22.975], [6.022, 1.837, 22.975], [2.098, 5.772, 23.0], [5.947, 5.772, 23.001], [2.049, 9.908, 23.061], [5.997, 9.908, 23.063]]}, "structure_relaxed_in_r2scan": {"lattice_angstrom": [[8.028, 0.0, 0.0], [0.0, 12.041, 0.0], [-4.007, -0.174, 39.215]], "species": ["Si", "Si", "Si", "Si", "Si", "Si", "Si", "Si", "Si", "Gd", "Gd", "Gd", "Gd", "Gd", "Gd", "As", "As", "As", "As", "As", "As", "Al", "Al", "Al", "Al", "Al", "Al", "As", "As", "As", "As", "As", "As", "Al", "Al", "Al", "Al", "Al", "Al", "As", "As", "As", "As", "As", "As", "Al", "Al", "Al", "Al", "Al", "Al", "As", "As", "As", "As", "As", "As", "Al", "Al", "Al", "Al", "Al", "Al", "As", "As", "As", "As", "As", "As", "Al", "Al", "Al", "Al", "Al", "Al", "As", "As", "As", "As", "As", "As", "Al", "Al", "Al", "Al", "Al", "Al", "As", "As", "As", "As", "As", "As", "Al", "Al", "Al", "Al", "Al", "Al", "As", "As", "As", "As", "As", "As", "Al", "Al", "Al", "Al", "Al", "Al", "As", "As", "As", "As", "As", "As", "Gd", "Gd", "Gd", "Gd", "Gd", "Gd", "Si", "Si", "Si", "Si", "Si", "Si", "Si", "Si", "Si", "Si", "Gd", "Gd", "Gd", "Gd", "Gd", "Gd", "Si", "Si", "Si", "Si", "Si", "Si", "Si", "Si", "Si", "Si", "Gd", "Gd", "Gd", "Gd", "Gd", "Gd", "Si", "Si", "Si", "Si", "Si", "Si", "Si", "Si", "Si", "Si", "Gd", "Gd", "Gd", "Gd", "Gd", "Gd"], "cartesian_positions_angstrom": [[4.015, 7.978, -17.109], [8.028, 8.057, -14.972], [8.028, -0.047, -14.832], [4.015, 0.187, -14.775], [4.015, 4.02, -14.856], [8.028, 3.789, -14.813], [4.014, 7.768, -14.752], [8.029, 6.023, -13.87], [4.015, 9.995, -13.83], [1.952, 8.009, -12.736], [6.078, 8.009, -12.736], [1.992, 11.991, -12.678], [6.037, 11.99, -12.678], [6.008, 4.028, -12.705], [2.021, 4.028, -12.705], [4.014, 1.98, -11.488], [8.028, 2.004, -11.49], [8.028, 10.01, -11.493], [4.014, 10.02, -11.368], [4.014, 6.021, -11.53], [8.028, 5.977, -11.383], [6.02, 1.998, -9.96], [2.008, 1.998, -9.96], [1.905, 10.025, -9.914], [6.124, 10.025, -9.914], [2.123, 5.999, -9.938], [5.905, 5.999, -9.937], [2.0, 12.042, -8.524], [6.028, 0.0, -8.524], [6.015, 3.998, -8.526], [2.014, 3.998, -8.526], [6.019, 8.008, -8.525], [2.009, 8.008, -8.525], [4.014, 12.033, -7.11], [8.028, 0.004, -7.092], [8.028, 4.014, -7.112], [4.014, 3.999, -7.095], [4.014, 8.032, -7.095], [8.028, 8.005, -7.098], [4.014, 1.994, -5.682], [4.014, 6.017, -5.686], [4.014, 10.037, -5.681], [8.028, 2.013, -5.682], [8.028, 6.009, -5.679], [8.028, 10.025, -5.689], [6.021, 10.034, -4.257], [6.021, 2.007, -4.257], [6.021, 6.021, -4.257], [2.007, 10.034, -4.257], [2.007, 2.007, -4.257], [2.007, 6.021, -4.257], [6.021, 0.0, -2.838], [6.021, 4.014, -2.838], [6.021, 8.028, -2.838], [2.007, 12.041, -2.838], [2.007, 4.014, -2.838], [2.007, 8.028, -2.838], [0.0, 8.028, -1.419], [0.0, 0.0, -1.419], [0.0, 4.014, -1.419], [4.014, 8.028, -1.419], [4.014, 0.0, -1.419], [4.014, 4.014, -1.419], [0.0, 10.034, 0.0], [0.0, 2.007, 0.0], [0.0, 6.021, 0.0], [4.014, 10.034, 0.0], [4.014, 2.007, 0.0], [4.014, 6.021, 0.0], [2.007, 6.021, 1.419], [2.007, 10.034, 1.419], [2.007, 2.007, 1.419], [6.021, 6.021, 1.419], [6.021, 10.034, 1.419], [6.021, 2.007, 1.419], [2.007, 8.028, 2.838], [2.007, 0.0, 2.838], [2.007, 4.014, 2.838], [6.021, 8.028, 2.838], [6.021, 0.0, 2.838], [6.021, 4.014, 2.838], [4.014, 4.014, 4.257], [4.014, 8.028, 4.257], [4.014, 0.0, 4.257], [8.028, 4.014, 4.257], [8.028, 8.028, 4.257], [8.028, 0.0, 4.257], [4.015, 6.024, 5.637], [4.015, 10.032, 5.693], [4.015, 2.007, 5.685], [8.029, 6.024, 5.636], [8.029, 10.032, 5.693], [8.029, 2.007, 5.685], [6.022, 6.027, 7.036], [2.008, 6.027, 7.036], [6.022, 2.019, 7.118], [2.008, 2.019, 7.118], [2.008, 10.026, 7.131], [6.022, 10.026, 7.131], [2.009, 0.005, 8.544], [6.024, 0.005, 8.544], [2.01, 7.974, 8.506], [6.024, 7.974, 8.505], [6.023, 4.071, 8.474], [2.009, 4.071, 8.474], [0.003, -0.004, 9.964], [4.017, -0.001, 9.962], [0.004, 7.87, 9.929], [4.017, 7.874, 9.927], [0.003, 4.13, 9.892], [4.016, 4.132, 9.892], [8.032, 9.933, 11.352], [4.019, 9.936, 11.345], [0.004, 2.093, 11.339], [4.018, 2.098, 11.334], [0.005, 5.976, 11.621], [4.018, 5.981, 11.622], [2.013, 8.073, 12.802], [6.027, 8.073, 12.802], [2.012, 3.798, 12.802], [6.027, 3.798, 12.802], [6.029, -0.176, 13.047], [2.013, -0.176, 13.047], [0.008, 1.756, 14.062], [4.021, 1.757, 14.064], [0.007, 9.948, 14.11], [4.02, 9.95, 14.103], [0.006, 7.774, 15.026], [4.02, 7.788, 15.039], [4.02, 3.94, 15.026], [0.006, 3.937, 15.03], [0.007, -0.166, 15.378], [4.021, -0.164, 15.379], [2.015, 1.828, 16.298], [6.028, 1.828, 16.298], [2.016, 5.852, 16.295], [6.026, 5.852, 16.294], [2.013, 9.886, 16.382], [6.028, 9.886, 16.382], [4.021, 7.861, 17.432], [0.008, 7.865, 17.43], [4.021, 0.082, 17.723], [0.008, 0.086, 17.725], [4.021, 3.705, 17.443], [0.008, 3.689, 17.445], [4.021, 9.903, 18.646], [0.007, 9.909, 18.602], [4.021, 5.793, 18.545], [0.007, 5.786, 18.5], [1.978, 7.823, 19.734], [6.065, 7.823, 19.734], [2.015, 11.785, 19.862], [6.028, 11.785, 19.862], [2.019, 3.84, 19.721], [6.024, 3.84, 19.721], [4.021, 1.804, 20.724], [0.008, 1.818, 20.731], [4.021, 5.92, 20.912], [0.008, 5.776, 20.849], [4.022, 9.693, 21.007], [0.008, 9.854, 20.939], [4.022, 3.783, 22.043], [0.008, 3.762, 22.064], [4.021, -0.187, 22.089], [0.008, -0.131, 22.1], [2.013, 1.815, 23.111], [6.029, 1.815, 23.111], [2.021, 5.825, 23.132], [6.022, 5.825, 23.132], [1.981, 9.822, 23.191], [6.063, 9.822, 23.191]]}}], "notes_on_the_results": {"notes": ["in cells 1 and 2 the two interfaces together are rich in the semiconductor's anions, as the search could choose among a face's endings and add atoms; a real contact with fewer to draw on could have another barrier", "a negative interface energy may mean that the two crystals gain by reacting, or may come from where a free chemical potential was put in its range. The barrier is that of the arrangements found, and another search could give a different one", "the search could add or remove atoms at the chemical potentials given, as if from a reservoir, and the interface energy includes what that gained; had the two crystals been their only source, with pure elements left over, the same cells would give 0.72 J/m², or less if those elements reacted in turn"]}, "run_times": ["structure search with the learned potential PET-MAD, 3 runs (114 to 171 atoms): 452 to 1,090 s each on 16 vCPUs (AMD EPYC).", "r²SCAN relaxation in our DFT code, 2 runs (171 atoms): 1,220 to 3,242 s each on 16 vCPUs (AMD EPYC).", "r²SCAN single point in our DFT code, 2 runs (171 atoms): 841 to 956 s each on 16 vCPUs (AMD EPYC)."]}